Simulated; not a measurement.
{"formula": "AlSb", "space_group": "F-43m", "property": "a dopant's or impurity's charge states, levels and formation energy", "of": {"defect": "interstitial Si"}, "series": ["Guests between the atoms in AlSb (F-43m)", "Si between the atoms in different crystals"], "results": {"r²SCAN+rVV10": {"method": {"name": "r²SCAN+rVV10 supercell at one k-point, searched from several starting structures in PBEsol, with more supplied afterwards, corrected for its size, and set against HSE06's band edges, with the energies of the states that are stable or nearly so from a larger supercell of 128 atoms at four k-points", "program": "VASP 6.6.1 for the supercells and the alignment of the band edges, and our DFT code for the host's permittivities, gap in HSE06 and competing phases, with our own scripts for the search, the relaxations and the size correction", "known_error": "As it's run here, against 10 measured levels of interstitials (all in Si or Ge), this method was 0.08 eV off on average, or 7% of the gap (18% at worst), where guessing mid-gap is 27% off. Any that it didn't find in the gap (2) count as at its edge. That passed our mark. The tests of the method as it's run here weren't blind: the calculation, and our rules for which values count, were refined after results on those cases had been seen, though nothing was fitted to them. Formation energies were checked only for 8 interstitial 3d metals in Si, and were 0.43 eV (16%) from measured ones on average, and mostly too low.", "formation_energies": "They are VASP's, all lowered by 0.01 eV, which is our DFT code's difference from it on single points at a charge of +1, each with its own elements. That is because VASP's PAW files here are lighter."}, "values": {"host_band_gap_in_HSE06_eV": 1.76, "stable_charges": [2, 1, 0, -2], "transition_levels": [{"charges": "+2/+1", "above_valence_band_eV": 0.78, "below_conduction_band_eV": 0.98}, {"charges": "+1/0", "above_valence_band_eV": 1.02, "below_conduction_band_eV": 0.74}, {"charges": "0/-2", "above_valence_band_eV": 1.4, "below_conduction_band_eV": 0.35}], "formation_energy_with_fermi_level_at_valence_band_top_eV": {"+3": 2.65, "+2": 1.68, "+1": 2.46, "0": 3.48, "-1": 4.99, "-2": 6.28}, "formation_energy_with_fermi_level_in_mid_gap_eV": 3.33, "growth_for_these_energies": {"favours_the_defect": "most", "chemical_potentials_from_elements_at_0_K_eV": {"Si": 0.0}, "in_equilibrium_with": ["elemental Si"]}, "unpaired_electrons": {"+2": 0, "+1": 1, "0": 0, "-2": 0}}, "bader_charges": {"method": "Bader's partition of r²SCAN+rVV10's density in our DFT code, on VASP's structures and spins, in units of e. They are usually much smaller than formal charges.", "by_the_cell's_charge": {"+2": {"guest": -0.05, "nearest_neighbours": [{"element": "Al", "count": 4, "mean_charge": 1.79, "in_the_perfect_crystal": 1.84}, {"element": "Sb", "count": 6, "mean_charge": -1.62, "in_the_perfect_crystal": -1.84}]}, "+1": {"guest": -0.39, "nearest_neighbours": [{"element": "Al", "count": 4, "mean_charge": 1.81, "in_the_perfect_crystal": 1.84}, {"element": "Sb", "count": 4, "mean_charge": -1.64, "in_the_perfect_crystal": -1.84}]}, "0": {"guest": -0.82, "nearest_neighbours": [{"element": "Al", "count": 4, "mean_charge": 1.82, "in_the_perfect_crystal": 1.84}, {"element": "Sb", "count": 3, "mean_charge": -1.63, "in_the_perfect_crystal": -1.84}]}, "−2": {"guest": -2.16, "nearest_neighbours": [{"element": "Al", "count": 4, "mean_charge": 1.79, "in_the_perfect_crystal": 1.84}, {"element": "Sb", "count": 1, "mean_charge": -1.2, "in_the_perfect_crystal": -1.84}]}}}, "second_code": {"method": "Our DFT code repeated the stable states in r²SCAN+rVV10 as single points on VASP's structures and spins, with its own PAW files and its own energies of the elements. It then searched each for a lower electronic state, with the spin free and the atoms held. The structures, the band edges, any change in a larger supercell and any hydrogen-like estimate are taken from the first calculation, so those aren't checked.", "levels_above_valence_band": {"(+2/+1)": {"VASP_eV": 0.78, "dft_eV": 0.8, "difference_as_percent_of_the_gap": 0.9}, "(+1/0)": {"VASP_eV": 1.02, "dft_eV": 1.04, "difference_as_percent_of_the_gap": 1.0}, "(0/−2)": {"VASP_eV": 1.4, "dft_eV": 1.41, "difference_as_percent_of_the_gap": 0.6}}, "formation_energy_from_the_elements_in_mid_gap": {"VASP_eV": 3.34, "dft_eV": 3.33, "difference_as_percent": -0.2}, "search_by_charge": {"+2": "It found no state more than 0.05 eV lower.", "+1": "It found no state more than 0.05 eV lower.", "0": "It found no state more than 0.05 eV lower.", "−2": "It found no state more than 0.05 eV lower."}}, "g0w0": {"method": "Our DFT code ran G₀W₀ from r²SCAN, without spin–orbit coupling, on the host's own cell, with a k-mesh of 4×4×4, and on the defect's closed shells, with the supercell's 54 sites and one k-point. A closed shell's quasiparticle gives the level with the atoms held, and our own code corrects that for the cell's size, taking its charge as a point. VASP's energy of the relaxation that follows is added where an electron leaves, and subtracted where one arrives. A level that takes several electrons at once is the mean of its steps. These levels weren't converged in the cell's size or checked against measurements, and a d or f level can depend strongly on the functional from which G₀W₀ starts.", "host's_gap_eV": 1.95, "levels": {"(+2/+1)": {"r²SCAN+rVV10's_level_as_percent_of_HSE06's_gap": 44, "G₀W₀'s_level_above_its_valence_band_eV": 0.86, "as_percent_of_its_gap": 44, "steps": [{"from_charge": 2, "to_charge": 1, "G₀W₀'s_level_with_the_atoms_held_eV": 0.91, "r²SCAN+rVV10's_relaxation_energy_eV": 0.19, "change_in_a_larger_supercell_eV": 0.15}]}, "(+1/0)": {"r²SCAN+rVV10's_level_as_percent_of_HSE06's_gap": 58, "G₀W₀'s_level_above_its_valence_band_eV": 1.07, "as_percent_of_its_gap": 55, "steps": [{"from_charge": 0, "to_charge": 1, "G₀W₀'s_level_with_the_atoms_held_eV": 0.77, "r²SCAN+rVV10's_relaxation_energy_eV": 0.25, "change_in_a_larger_supercell_eV": 0.05}]}}}}, "HSE06": {"method": {"name": "HSE06 supercell at one k-point, with the atoms relaxed from where r²SCAN+rVV10 left them after a search in PBEsol, and from the structures that were supplied afterwards, and corrected for its size, with r²SCAN+rVV10's changes of energy in a larger supercell of 128 atoms at four k-points", "program": "Our DFT code, after the semilocal runs in VASP 6.6.1, with our own scripts for the search, the relaxations and the size correction", "known_error": "As it's run here, against 9 measured levels of interstitials (all in Si or Ge), this method was 0.13 eV off on average, or 12% of the gap (28% at worst), where guessing mid-gap is 26% off. Any that it didn't find in the gap (2) count as at its edge. That missed our pass mark, since it lacked over a fifth of the levels. It gave no value for 1 more. The tests of the method as it's run here weren't blind: the calculation, and our rules for which values count, were refined after results on those cases had been seen, though nothing was fitted to them."}, "values": {"host_band_gap_eV": 1.76, "stable_charges": [2, 1, 0, -2], "transition_levels": [{"charges": "+2/+1", "above_valence_band_eV": 0.76, "below_conduction_band_eV": 1.0}, {"charges": "+1/0", "above_valence_band_eV": 0.95, "below_conduction_band_eV": 0.8}, {"charges": "0/-2", "above_valence_band_eV": 1.33, "below_conduction_band_eV": 0.42}], "capture_of_a_carrier": {"check_of_the_relaxation_energy": {"method": "r²SCAN+rVV10 in VASP, on its own structures, corrected for each cell's size", "in_the_first_supercell_at_one_k_point_eV": 0.25, "in_128_atoms_with_four_k_points_eV": 0.26}, "charge_before": 0, "captures": "hole", "zero_phonon_line_eV": 0.95, "relaxation_energy_eV": 0.29, "mean_phonon_energy_meV": 25, "huang_rhys_factor": 11.5, "classical_barrier_to_nonradiative_capture_eV": 0.38, "emission_peak_if_radiative_eV": 0.66, "emission_width_at_300_K_eV": 0.3}}}, "DD-RSH-CAM": {"method": {"name": "DD-RSH-CAM supercell at one k-point, with the atoms relaxed from where r²SCAN+rVV10 left them after a search in PBEsol, and from the structures that were supplied afterwards, and corrected for its size, with r²SCAN+rVV10's changes of energy in a larger supercell of 128 atoms at four k-points", "program": "Our DFT code, after the semilocal runs in VASP 6.6.1, with our own scripts for the search, the relaxations and the size correction", "known_error": "As it's run here, against 9 measured levels of interstitials (all in Si or Ge), this method was 0.23 eV off on average, or 20% of the gap (54% at worst), and mostly too high, where guessing mid-gap is 26% off. Any that it didn't find in the gap (2) count as at its edge. That missed our pass mark, since it lacked over a fifth of the levels. It gave no value for 1 more. The tests of the method as it's run here weren't blind: the calculation, and our rules for which values count, were refined after results on those cases had been seen, though nothing was fitted to them."}, "values": {"host_band_gap_eV": 1.79, "stable_charges": [2, 1, 0, -2], "transition_levels": [{"charges": "+2/+1", "above_valence_band_eV": 0.79, "below_conduction_band_eV": 1.0}, {"charges": "+1/0", "above_valence_band_eV": 0.98, "below_conduction_band_eV": 0.81}, {"charges": "0/-2", "above_valence_band_eV": 1.37, "below_conduction_band_eV": 0.42}], "capture_of_a_carrier": {"check_of_the_relaxation_energy": {"method": "r²SCAN+rVV10 in VASP, on its own structures, corrected for each cell's size", "in_the_first_supercell_at_one_k_point_eV": 0.25, "in_128_atoms_with_four_k_points_eV": 0.26}, "charge_before": 0, "captures": "hole", "zero_phonon_line_eV": 0.98, "relaxation_energy_eV": 0.28, "mean_phonon_energy_meV": 25, "huang_rhys_factor": 11.4, "classical_barrier_to_nonradiative_capture_eV": 0.44, "emission_peak_if_radiative_eV": 0.7, "emission_width_at_300_K_eV": 0.29}}}}, "formation_energy_from_the_elements_in_mid_gap": {"about": "The guest comes from its element at 0 K, and any atom that it replaces returns to its own, so no compound limits their chemical potentials. The Fermi level is in the middle of HSE06's gap, and each method has its own lowest charge there. The elements have r²SCAN's structures and magnetic orders in each method, but for weak moments and moves worth under 0.05 eV, and any change that r²SCAN found in a larger supercell is added in each. Unless it's noted otherwise, the r²SCAN and rev-vdW-DF2 values are VASP's, shifted by our DFT code's difference from it on single points in r²SCAN. The HSE06 value comes from the same code and supercells as its levels, with no dispersion forces. The rev-vdW-DF2 value comes from single points in VASP on r²SCAN's structures and spins, at each charge within 0.5 eV of the lowest in r²SCAN. HSE06's and rev-vdW-DF2's formation energies haven't been checked against measurements.", "r²SCAN+rVV10": {"program": "VASP, shifted towards our DFT code", "charge": 1, "energy_eV": 3.33}, "HSE06": {"program": "our DFT code", "charge": 1, "energy_eV": 3.5, "by_charge_with_fermi_level_at_valence_band_top_eV": {"+2": 1.87, "+1": 2.63, "0": 3.58, "−2": 6.25}}, "rev-vdW-DF2": {"program": "VASP, shifted towards our DFT code", "charge": 1, "energy_eV": 3.02}, "agreement": {"on_the_sign": "they agree", "spread_eV": 0.48, "spread_as_percent_of_the_mean_size": 15}}, "explaining_quantities": {"about": "These are for the first supercell, and the charges that came out stable, except those whose energy is only an estimate. Each functional relaxes from the last one's structure, and stops once it's predicted to gain under 8 meV more (16 in r²SCAN, after its first step), so distances may be a few hundredths of an Å off its own minimum, or still the last one's. One k-point can split bonds that should be equal, by as much as 6% for a soft centre in a narrow gap, and so a splitting of that size doesn't show a real distortion. A guest's move off its site may be false too. Orbitals are Kohn–Sham ones at the supercell's one k-point, which misses the band edges, and count from that functional's own valence-band top with no correction for the cell's charge, so they aren't transition levels. The nearest atoms needn't all be bonded.", "host_band_edges_on_r²SCAN+rVV10's_structure_with_the_mean_potentials_aligned": {"r²SCAN+rVV10": {"valence_band_top_eV": 0.0, "conduction_band_bottom_eV": 1.42}, "HSE06": {"valence_band_top_eV": -0.26, "conduction_band_bottom_eV": 1.49}}, "host_static_permittivity_in_r²SCAN_principal_values": [11.5, 11.5, 11.5], "r²SCAN+rVV10": {"moments_and_shares": "within VASP's atomic spheres", "by_charge": {"+2": {"no_atom_moved_in_this_functional": true, "nearest_atoms_Å": {"Al": [2.76, 2.78, 2.78, 2.8], "Sb": [3.06, 3.07, 3.08, 3.09, 3.11, 3.11]}, "largest_move_of_a_host_atom_Å": 0.13, "the_cell's_moment_μB": 0, "highest_filled_orbital": {"eV": -0.2, "percent_on_the_guest": 0}, "lowest_empty_orbital": {"eV": 0.93, "percent_on_the_guest": 31}}, "+1": {"no_atom_moved_in_this_functional": true, "nearest_atoms_Å": {"Al": [2.63, 2.66, 2.79, 2.8], "Sb": [2.96, 3.08, 3.1, 3.12, 3.23, 3.23]}, "largest_move_of_a_host_atom_Å": 0.16, "the_cell's_moment_μB": 1, "moment_on_the_guest_μB": 0.15, "highest_filled_orbital": {"eV": 0.6, "percent_on_the_guest": 30}, "lowest_empty_orbital": {"eV": 1.14, "percent_on_the_guest": 29}}, "0": {"no_atom_moved_in_this_functional": true, "nearest_atoms_Å": {"Al": [2.5, 2.54, 2.75, 2.76], "Sb": [2.91, 3.02, 3.03, 3.07]}, "largest_move_of_a_host_atom_Å": 0.4, "the_cell's_moment_μB": 0, "highest_filled_orbital": {"eV": 0.63, "percent_on_the_guest": 29}, "lowest_empty_orbital": {"eV": 1.56, "percent_on_the_guest": 24}}, "-2": {"no_atom_moved_in_this_functional": true, "nearest_atoms_Å": {"Al": [2.4, 2.46, 2.46, 2.52], "Sb": [2.87]}, "largest_move_of_a_host_atom_Å": 2.86, "the_cell's_moment_μB": 0, "highest_filled_orbital": {"eV": 0.55, "percent_on_the_guest": 2}, "lowest_empty_orbital": {"eV": 1.77, "percent_on_the_guest": 0}}}}, "HSE06": {"moments_and_shares": "Hirshfeld's and Voronoi's, in our DFT code", "by_charge": {"+2": {"no_atom_moved_in_this_functional": true, "nearest_atoms_Å": {"Al": [2.76, 2.78, 2.78, 2.8], "Sb": [3.06, 3.07, 3.08, 3.09, 3.11, 3.11]}, "largest_move_of_a_host_atom_Å": 0.13, "the_cell's_moment_μB": 0, "highest_filled_orbital": {"eV": -0.25, "percent_on_the_guest": 1}, "lowest_empty_orbital": {"eV": 1.27, "percent_on_the_guest": 26}}, "+1": {"no_atom_moved_in_this_functional": true, "nearest_atoms_Å": {"Al": [2.63, 2.66, 2.79, 2.8], "Sb": [2.96, 3.08, 3.1, 3.12, 3.23, 3.23]}, "largest_move_of_a_host_atom_Å": 0.16, "the_cell's_moment_μB": 1, "moment_on_the_guest_μB": 0.29, "highest_filled_orbital": {"eV": 0.66, "percent_on_the_guest": 25}, "lowest_empty_orbital": {"eV": 1.43, "percent_on_the_guest": 24}}, "0": {"nearest_atoms_Å": {"Al": [2.5, 2.54, 2.76, 2.77], "Sb": [2.9, 3.01, 3.03, 3.08]}, "largest_move_of_a_host_atom_Å": 0.4, "the_cell's_moment_μB": 0, "highest_filled_orbital": {"eV": 0.65, "percent_on_the_guest": 24}, "lowest_empty_orbital": {"eV": 1.93, "percent_on_the_guest": 17}}, "-2": {"nearest_atoms_Å": {"Al": [2.4, 2.46, 2.46, 2.53], "Sb": [2.89]}, "largest_move_of_a_host_atom_Å": 2.86, "the_cell's_moment_μB": 0, "highest_filled_orbital": {"eV": 0.58, "percent_on_the_guest": 2}, "lowest_empty_orbital": {"eV": 2.11, "percent_on_the_guest": 1}}}}, "DD-RSH-CAM": {"moments_and_shares": "Hirshfeld's and Voronoi's, in our DFT code", "by_charge": {"+2": {"no_atom_moved_in_this_functional": true, "nearest_atoms_Å": {"Al": [2.76, 2.78, 2.78, 2.8], "Sb": [3.06, 3.07, 3.08, 3.09, 3.11, 3.11]}, "largest_move_of_a_host_atom_Å": 0.13, "the_cell's_moment_μB": 0, "highest_filled_orbital": {"eV": -0.24, "percent_on_the_guest": 1}, "lowest_empty_orbital": {"eV": 1.34, "percent_on_the_guest": 25}}, "+1": {"no_atom_moved_in_this_functional": true, "nearest_atoms_Å": {"Al": [2.63, 2.66, 2.79, 2.8], "Sb": [2.96, 3.08, 3.1, 3.12, 3.23, 3.23]}, "largest_move_of_a_host_atom_Å": 0.16, "the_cell's_moment_μB": 1, "moment_on_the_guest_μB": 0.28, "highest_filled_orbital": {"eV": 0.65, "percent_on_the_guest": 24}, "lowest_empty_orbital": {"eV": 1.5, "percent_on_the_guest": 23}}, "0": {"nearest_atoms_Å": {"Al": [2.51, 2.54, 2.76, 2.77], "Sb": [2.9, 3.0, 3.02, 3.08]}, "largest_move_of_a_host_atom_Å": 0.4, "the_cell's_moment_μB": 0, "highest_filled_orbital": {"eV": 0.64, "percent_on_the_guest": 24}, "lowest_empty_orbital": {"eV": 1.99, "percent_on_the_guest": 16}}, "-2": {"nearest_atoms_Å": {"Al": [2.4, 2.46, 2.46, 2.53], "Sb": [2.89]}, "largest_move_of_a_host_atom_Å": 2.86, "the_cell's_moment_μB": 0, "highest_filled_orbital": {"eV": 0.57, "percent_on_the_guest": 2}, "lowest_empty_orbital": {"eV": 2.14, "percent_on_the_guest": 1}}}}}, "structure": {"host": {"relaxed_in": "r²SCAN+rVV10", "relaxed_by": "our DFT code", "cell": {"a": 6.158}, "sites": [["Al", "4a", 0, 0, 0], ["Sb", "4c", 0.25, 0.25, 0.25]], "starting_structure": "a measured one from the Crystallography Open Database"}, "defect_in_r²SCAN+rVV10": {"supercell_vectors_Å": [[9.237, 0.0, -9.237], [0.0, 9.237, -9.237], [9.237, 9.237, 0.0]], "the_16_nearest_atoms_from_the_guest_by_charge_Å": {"+2": [["Al", 1.59, -1.58, -1.62], ["Al", -1.63, -1.58, 1.59], ["Al", 1.58, 1.62, 1.61], ["Al", -1.62, 1.62, -1.61], ["Sb", -0.02, -3.06, -0.01], ["Sb", 3.06, 0.03, -0.02], ["Sb", -0.03, 0.01, 3.08], ["Sb", 0.0, 0.04, -3.09], ["Sb", -3.11, 0.04, 0.01], ["Sb", -0.02, 3.11, 0.0], ["Al", 1.55, -4.6, 1.57], ["Al", 4.61, -1.53, 1.56], ["Al", 1.55, -1.52, 4.63], ["Al", -1.59, -4.6, -1.58], ["Al", -1.58, -1.52, -4.64], ["Al", 4.62, 1.6, -1.58]], "+1": [["Al", 1.63, 1.4, 1.52], ["Al", -1.64, 1.4, -1.56], ["Al", -1.64, -1.64, 1.55], ["Al", 1.64, -1.64, -1.57], ["Sb", -0.01, 2.96, -0.02], ["Sb", -0.03, -0.09, 3.07], ["Sb", 0.02, -0.08, -3.09], ["Sb", 0.0, -3.12, -0.01], ["Sb", 3.23, -0.11, -0.04], ["Sb", -3.23, -0.1, 0.01], ["Al", -1.57, 4.47, 1.56], ["Al", 1.56, 4.48, -1.59], ["Al", -1.56, 1.47, 4.62], ["Al", 1.55, 1.47, -4.64], ["Al", 1.54, -1.66, 4.6], ["Al", -1.54, -1.66, -4.62]], "0": [["Al", 1.69, 1.25, 1.36], ["Al", -1.71, 1.26, -1.4], ["Al", -1.73, -1.56, 1.47], ["Al", 1.72, -1.57, -1.49], ["Sb", -0.02, 2.91, 0.0], ["Sb", -0.06, -0.08, 3.02], ["Sb", 0.03, -0.08, -3.03], ["Sb", 0.0, -3.07, 0.0], ["Sb", 3.47, -0.14, -0.06], ["Sb", -3.47, -0.14, 0.03], ["Al", 1.52, 4.4, -1.59], ["Al", -1.56, 4.42, 1.57], ["Al", -1.56, 1.46, 4.58], ["Al", 1.49, -1.68, 4.53], ["Al", 1.54, 1.45, -4.6], ["Al", -1.5, -1.67, -4.56]], "-2": [["Al", 1.35, 1.45, -1.36], ["Al", 1.36, -1.43, 1.47], ["Al", -1.48, -1.43, -1.35], ["Al", -1.21, 1.85, 1.22], ["Sb", -2.01, -0.39, 2.02], ["Sb", 2.97, 0.11, -2.97], ["Sb", -0.01, -2.97, -3.02], ["Sb", 3.04, -2.97, 0.01], ["Sb", -3.06, 0.01, -3.01], ["Sb", 3.01, 0.01, 3.06], ["Sb", 3.01, 3.07, 0.0], ["Sb", 0.0, 3.07, -3.01], ["Sb", 0.02, -3.1, 3.13], ["Sb", -3.14, -3.1, 0.0], ["Sb", -3.13, 3.18, 0.01], ["Sb", 0.0, 3.18, 3.14]]}}}, "notes": {"on all the methods": ["Charges from +4 to −2 were calculated, in a supercell of 54 atoms whose images lie 13.1 Å apart. There, at one mean-value k-point, away from Γ, VASP relaxed 112 defect structures with PBEsol, and then, with r²SCAN+rVV10, the best at each charge that the defect held. A relaxation stops, often at its first step in the second functional, once it is predicted to gain under 4 meV more in the first or 8 meV in the second (16 after its first step), and that gain is counted. One that runs out of steps may have up to 50 meV left. The size correction (after Kumagai and Oba) uses a static permittivity of 11.5. Of the structures in PBEsol, 60 began from random places, at charges of +2, +1, 0, −1 and −2. Where PBEsol left other forms near the best there, the lowest few were relaxed in r²SCAN+rVV10 too. Last, eleven in PBEsol began from the best structure of a nearby charge. That stage found no clearly lower state that is counted. Since the first supercell's size can decide between close structures, one more of them, at a charge of 0, was relaxed in r²SCAN+rVV10 in a larger one too. No clearly lower state came of that. After all that, one more structure was supplied, since other runs of ours suggested a lower state or a further stable charge. At −2 there was one that we had reached by relaxations, at this charge or others, from a starting structure with the guest in a host atom's place and that atom beside it. That one was relaxed in r²SCAN+rVV10 in the first supercell and, if it was sound there, in the larger one, which decides. That lowered r²SCAN+rVV10's own state by 0.18 eV at −2. Each form that we had reached so was also tried in PBEsol at any nearby charge where it seemed promising, and only the best were supplied.", "But for what was supplied, only its likeliest places and some random ones were calculated, so a lower one may have been missed.", "A guest that takes a host atom's site, and leaves that atom between the others, can count as this defect too, but the search often misses such forms. The values aren't compared with those of the two as separate defects, which may cost less.", "At a charge of −2 it has in effect taken one Sb's site in the first supercell, so the atom without a site is the host's.", "Only the nearest neighbours are listed, so longer bonds may be left out.", "Every value leaves out spin–orbit coupling, which in r²SCAN+rVV10 narrows the host's gap by 0.21 eV (14%).", "The host was relaxed with its symmetry kept. On a coarser k-mesh that both codes took, VASP's gap with the supercell's PAW files differs from our DFT code's in HSE06 by +0.052 eV (+3.0%), and in DD-RSH-CAM by +0.204 eV (+11.4%). The conduction-band bottom is set by our DFT code's gap, so depths below it from VASP's cells would change by as much against VASP's own.", "DD-RSH-CAM's share of exact exchange comes from the electronic permittivity in r²SCAN, and wasn't made self-consistent. Fitted to the screening in the random-phase approximation on r²SCAN's bands, its inverse range is 1.14 Å⁻¹.", "The search can still miss a lower structure. In 91 settled defects of a random sample, twelve further random starting structures at each charge that they held lowered the least energy at some Fermi level by over 0.1 eV in 11, in r²SCAN's first supercell. The median of those falls was 0.4 eV (17% of the gap), and the largest 1.9 eV. Counting unstable charges too, 27 of 424 states fell by over 0.1 eV. This record's values include no such further random structures.", "To scale any error here, 0.1 eV is 5.7% of this crystal's gap in HSE06. The tests and other runs of ours that the methods' notes cite mostly used earlier builds of the programs."], "on r²SCAN+rVV10": ["Aligned by the mean electrostatic potential, HSE06's valence-band top lies 0.26 eV below r²SCAN+rVV10's, and its conduction-band bottom 0.07 eV above r²SCAN+rVV10's, whose gap is 1.42 eV with the supercell's settings. Unless it is said below, a deep level stays put while those edges move, so its depth changes by that edge's shift.", "With r²SCAN+rVV10, VASP also relaxed the states that are stable or nearly so in a larger supercell, of 128 atoms whose images lie 17.4 Å apart, and corrected them likewise. That changed their energies by −0.03 eV at +2, +0.12 eV at +1, +0.17 eV at 0, +0.19 eV at −1 and +0.31 eV at −2. In that cell they and the perfect crystal were last relaxed with four k-points in place of one, which by itself changed their energies by up to 0.22 eV. The results include those changes, while the structures and the relaxation that follows a capture are the first cell's. Any other charge takes the change of the nearest one that was repeated. Counting from the valence-band top, the first cell alone gave (+2/+1) at 0.63 eV; (+1/0) at 0.97 eV; (0/−2) at 1.33 eV. A still larger cell might move (+2/+1) and the formation energy by up to as much again, either way.", "The level (0/−2) takes more than one electron at once (negative U), and there the charge −1 lies 0.11 eV higher.", "At a charge of +2, it has 4 Al at 2.76 to 2.80 Å and 6 Sb at 3.06 to 3.11 Å. At a charge of +1, with one unpaired electron and 39% of the atoms' spin on one Si, it has 4 Al at 2.63 to 2.80 Å and 4 Sb at 2.96 to 3.12 Å. At a charge of 0, it has 4 Al at 2.50 to 2.76 Å and 3 Sb at 2.91 to 3.03 Å. At a charge of −2, it has 4 Al at 2.40 to 2.52 Å and 1 Sb at 2.87 Å, and one Sb atom has moved 2.9 Å away from it, and two Sb have formed a bond of 2.92 Å.", "At a charge of +2 the defect can capture an electron from the conduction-band bottom, which frees 0.98 eV. The atoms then move, by 3.8 amu^½ Å in mass-weighted distance, and give 0.19 eV to phonons, so the emission peaks at 0.78 eV. By the forces that set off that motion, the phonons' mean energy is 23 meV, and so the Huang–Rhys factor is 8.3. That makes the band 0.16 eV wide at half its height in the cold, and 0.24 eV at 300 K. The two states' parabolas cross 0.80 eV up, which is the classical barrier to capture without light. Any error in HSE06's gap passes into these energies. Stiff modes rule the phonons' mean energy, so the Huang–Rhys factor is a lower bound. In our tests of an earlier version of this method in GaN, emission peaks were 0.15 to 0.9 eV too low, or 4 to 26% of its gap.", "With the Fermi level at the valence-band top, the formation energy is 3.22 eV at a charge of +4. By these runs that charge is never stable, and in a larger cell the defect may not keep it.", "At a charge of +3, where it isn't stable, the last carriers may be the band's own, which only so small a cell holds near the defect. The size correction reaches 1.5 eV in the first supercell, so the energy at a charge of +3 is less sure.", "The chemical potentials rest on energies at 0 K in r²SCAN+rVV10, by our DFT code, of the elements, the host and any competing phases, each relaxed within its symmetry and searched for lower magnetic states in small cells. Those phases were picked from lists of known and predicted crystals by earlier calculations and learned potentials' estimates, so one may have been missed. Unmeasured cells that seem to be only the host with a little of the guest weren't counted."], "on HSE06": ["Our DFT code then relaxed the perfect cell and nine of the defect's structures in HSE06, on the same lattice but without dispersion forces. The perfect cell's atoms hardly moved. The valence-band top is the perfect cell's highest level, moved by HSE06's step from its k-point to the true top, and the gap of 1.8 eV is HSE06's by our DFT code.", "At each structure's end our DFT code searched for a lower electronic state, with the net spin free. The atoms were held in that search, so it can miss a state that is lower only once they have moved. For the states that count it found none more than 0.03 eV lower.", "Last, this hybrid relaxed the defect straight from each supplied structure. At −2 that gave the state that counts, whose gain on relaxing is from there.", "With r²SCAN+rVV10, VASP also relaxed the states that are stable or nearly so in a larger supercell, of 128 atoms whose images lie 17.4 Å apart, and corrected them likewise. That changed their energies by −0.03 eV at +2, +0.12 eV at +1, +0.17 eV at 0, +0.19 eV at −1 and +0.31 eV at −2. In that cell they and the perfect crystal were last relaxed with four k-points in place of one, which by itself changed their energies by up to 0.22 eV. HSE06 wasn't run in that cell, and its energies at those charges are given the same changes. A still larger cell might move a level by up to as much again, either way. Any other charge takes the change of the nearest one that was repeated.", "As the Fermi level rises through the gap, the defect's charge goes from +2 to +1, then 0, then −2. (+2/+1) lies 0.76 eV above the valence-band top and 1.00 eV below the conduction-band bottom. (+1/0) lies 0.95 eV above the valence-band top and 0.80 eV below the conduction-band bottom. (0/−2) lies 1.33 eV above the valence-band top and 0.42 eV below the conduction-band bottom. It takes more than one electron at once (negative U), and there the charge −1 lies 0.10 eV higher.", "Counting from the valence-band top, the study from r²SCAN+rVV10's energies, in the same gap, has (+2/+1) at 0.78 eV; (+1/0) at 1.02 eV; (0/−2) at 1.40 eV.", "At a charge of +2, it has 4 Al at 2.76 to 2.80 Å and 6 Sb at 3.06 to 3.11 Å. At a charge of +1, with one unpaired electron, it has 4 Al at 2.63 to 2.80 Å and 4 Sb at 2.96 to 3.12 Å. At a charge of 0, it has 4 Al at 2.50 to 2.77 Å and 3 Sb at 2.90 to 3.03 Å. At a charge of −2, it has 4 Al at 2.40 to 2.53 Å and 1 Sb at 2.89 Å, and one Sb atom has moved 2.9 Å away from it, and two Sb have formed a bond of 2.91 Å.", "The defect's own relaxation in HSE06 gained 0.01 eV at +4, 0.01 eV at +3, 0.00 eV at +2, 0.00 eV at +1, 0.01 eV at 0, 0.01 eV at −1 and 0.01 eV at −2.", "At a charge of 0 the defect can capture a hole from the valence-band top, which frees 0.95 eV. The atoms then move, by 5.4 amu^½ Å in mass-weighted distance, and give 0.29 eV to phonons, so the emission peaks at 0.66 eV. Of that relaxation, 0.03 eV is the correction for the cell's size, mostly for the ions' polarisation beyond it. The motion and its forces are only those within the cell. By the forces that set off that motion, the phonons' mean energy is 25 meV, and so the Huang–Rhys factor is 11. That makes the band 0.20 eV wide at half its height in the cold, and 0.30 eV at 300 K. The two states' parabolas cross 0.38 eV up, which is the classical barrier to capture without light. Any error in HSE06's gap passes into these energies. Stiff modes rule the phonons' mean energy, so the Huang–Rhys factor is a lower bound. This hybrid's light, as it's calculated here, wasn't checked against measurement.", "The charge +1 is stable by only 0.09 eV, which is within this method's error, so it may not be stable at all."], "on DD-RSH-CAM": ["Our DFT code then relaxed the perfect cell and nine of the defect's structures in DD-RSH-CAM, on the same lattice but without dispersion forces. The perfect cell's atoms hardly moved. The valence-band top is the perfect cell's highest level, moved by DD-RSH-CAM's step from its k-point to the true top, and the gap of 1.8 eV is DD-RSH-CAM's by our DFT code. DD-RSH-CAM's share of exact exchange falls from 100% at short range to 10% at long range, which is the inverse of the crystal's electronic permittivity, and is half way between at 0.4 Å.", "At each structure's end our DFT code searched for a lower electronic state, with the net spin free. The atoms were held in that search, so it can miss a state that is lower only once they have moved. For the states that count it found none more than 0.03 eV lower.", "Last, this hybrid relaxed the defect straight from each supplied structure. At −2 that gave the state that counts, whose gain on relaxing is from there.", "With r²SCAN+rVV10, VASP also relaxed the states that are stable or nearly so in a larger supercell, of 128 atoms whose images lie 17.4 Å apart, and corrected them likewise. That changed their energies by −0.03 eV at +2, +0.12 eV at +1, +0.17 eV at 0, +0.19 eV at −1 and +0.31 eV at −2. In that cell they and the perfect crystal were last relaxed with four k-points in place of one, which by itself changed their energies by up to 0.22 eV. DD-RSH-CAM wasn't run in that cell, and its energies at those charges are given the same changes. A still larger cell might move a level by up to as much again, either way. Any other charge takes the change of the nearest one that was repeated.", "As the Fermi level rises through the gap, the defect's charge goes from +2 to +1, then 0, then −2. (+2/+1) lies 0.79 eV above the valence-band top and 1.00 eV below the conduction-band bottom. (+1/0) lies 0.98 eV above the valence-band top and 0.81 eV below the conduction-band bottom. (0/−2) lies 1.37 eV above the valence-band top and 0.42 eV below the conduction-band bottom. It takes more than one electron at once (negative U), and there the charge −1 lies 0.12 eV higher.", "Counting from the valence-band top, the study from r²SCAN+rVV10's energies, in HSE06's gap of 1.8 eV, has (+2/+1) at 0.78 eV; (+1/0) at 1.02 eV; (0/−2) at 1.40 eV. That puts (+2/+1) 0.98 eV, (+1/0) 0.74 eV and (0/−2) 0.35 eV below HSE06's conduction-band bottom.", "At a charge of +2, it has 4 Al at 2.76 to 2.80 Å and 6 Sb at 3.06 to 3.11 Å. At a charge of +1, with one unpaired electron, it has 4 Al at 2.63 to 2.80 Å and 4 Sb at 2.96 to 3.12 Å. At a charge of 0, it has 4 Al at 2.51 to 2.77 Å and 3 Sb at 2.90 to 3.02 Å. At a charge of −2, it has 4 Al at 2.40 to 2.53 Å and 1 Sb at 2.89 Å, and one Sb atom has moved 2.9 Å away from it, and two Sb have formed a bond of 2.92 Å.", "The defect's own relaxation in DD-RSH-CAM gained 0.00 eV at +4, 0.01 eV at +3, 0.00 eV at +2, 0.00 eV at +1, 0.01 eV at 0, 0.01 eV at −1 and 0.00 eV at −2.", "At a charge of 0 the defect can capture a hole from the valence-band top, which frees 0.98 eV. The atoms then move, by 5.4 amu^½ Å in mass-weighted distance, and give 0.28 eV to phonons, so the emission peaks at 0.70 eV. Of that relaxation, 0.03 eV is the correction for the cell's size, mostly for the ions' polarisation beyond it. The motion and its forces are only those within the cell. By the forces that set off that motion, the phonons' mean energy is 25 meV, and so the Huang–Rhys factor is 11. That makes the band 0.20 eV wide at half its height in the cold, and 0.29 eV at 300 K. The two states' parabolas cross 0.44 eV up, which is the classical barrier to capture without light. Any error in DD-RSH-CAM's gap passes into these energies. Stiff modes rule the phonons' mean energy, so the Huang–Rhys factor is a lower bound. This hybrid's light, as it's calculated here, wasn't checked against measurement.", "The charge +1 is stable by only 0.09 eV, which is within this method's error, so it may not be stable at all."]}, "run_times": ["HSE06 single point, with a search for lower states, in our DFT code (54 atoms): 125 s on 8 vCPUs (AMD EPYC).", "HSE06 relaxation, with a search for lower states, in our DFT code (54 atoms): 87 s on 8 vCPUs (AMD EPYC).", "HSE06 band edges of the host in our DFT code (2 atoms): 5 s on 16 vCPUs (AMD EPYC).", "HSE06 relaxation, with a search for lower states, in our DFT code, 8 runs (55 atoms): 11 to 17 s each on one H200.", "DD-RSH-CAM single point, with a search for lower states, in our DFT code (54 atoms): 146 s on 8 vCPUs (AMD EPYC).", "DD-RSH-CAM relaxation, with a search for lower states, in our DFT code (54 atoms): 109 s on 8 vCPUs (AMD EPYC).", "DD-RSH-CAM band edges of the host in our DFT code (2 atoms): 6 s on 16 vCPUs (AMD EPYC).", "DD-RSH-CAM relaxation, with a search for lower states, in our DFT code, 8 runs (55 atoms): 15 to 21 s each on one H200.", "HSE06 relaxation, with a search for lower states, in our DFT code (55 atoms): 15 s on one H100.", "HSE06 single point, with a search for lower states, in our DFT code (55 atoms): 11 s on one H200.", "DD-RSH-CAM relaxation, with a search for lower states, in our DFT code (55 atoms): 17 s on one H100.", "DD-RSH-CAM single point, with a search for lower states, in our DFT code (55 atoms): 15 s on one H200.", "HSE06 single point of a reference in our DFT code (2 atoms): 7 s on 8 vCPUs (AMD EPYC).", "r²SCAN+rVV10 single point, with a search for lower states, in our DFT code, 5 runs (54 to 55 atoms): 27 to 74 s each on 8 vCPUs (AMD EPYC, Intel Xeon).", "r²SCAN+rVV10 single point of a reference in our DFT code (2 atoms): 13 s on 8 vCPUs (Intel Xeon).", "G₀W₀ of the host in our DFT code (2 atoms): 7 s on 16 vCPUs (AMD EPYC).", "G₀W₀ of a doped supercell in our DFT code, 2 runs (55 atoms): 73 to 93 s each on 16 vCPUs (Intel Xeon)."]}